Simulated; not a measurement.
{"material": "amorphous SiO₂/largely crystalline HfO₂ with an oxide layer of 75% Zr and 25% Sr", "family": "dipole layers between amorphous silica and largely crystalline hafnia", "design": {"dopant": "Sr", "codopant": "Zr", "share": 75}, "added_cations_1e14_per_cm2": {"Sr": 1.81, "Zr": 5.44}, "method": "Learned potentials made this structure. NEP89 quenched the two films, and PET-MAD relaxed them, and then, with every mass set to 25 u, melted the middle of the stack at 5000 K, held it at 3200 K for 4.5 ps, cooled it to 1400 K in 9 ps and then to 100 K, and relaxed it. r²SCAN at 500 eV (PAW, Γ point, dipole correction) then relaxed it for up to 12 steps, towards 0.12 eV/Å. Atoms tagged 0 stayed where the potentials put them, and those tagged 2 moved as one body. The undoped stacks' and crystalline oxides' values were calculated beforehand in the DFT code, with the same PAW files. A threshold shift is the vacuum step of a blank, which is the same stack with a layer of HfO₂, less this stack's.", "check_against_measurements": "This method missed its check: for six elements, differences between mean shifts were 0.32 V off, where 0.25 was allowed and predicting no change gives 0.44. That supports a large change's direction, and not its size. The other quantities are unchecked. Measured with Sr alone, in other stacks: the most negative of five caps of unknown dose (Kirsch et al., Applied Physics Letters, 2008), whose shifts were 0.25 to 0.6 V in size (Sivasubramani et al., VLSI Symposium 2007). No measured shift was compared for Zr.", "limits": "There is no silicon channel, gate metal or fixed charge, and the layer was put at the interface by hand. The potentials have no explicit long-range electrostatics. PET-MAD's energies favour large dipoles more than r²SCAN's do, so it probably exaggerates differences between layers. The slab's free faces can set its gap. The melt's height is fixed by an assumed volume for each oxide, which the added thickness mostly repeats.", "note": "This is one small glass. Its step scatters from glass to glass by 0.6 to 1.2 V, depending on the layer, so only the mean of many is a prediction. A state's shares are as the DFT code divides it among the atoms, and another division would give other shares.", "zero_of_the_shifts": "The blank only adds HfO₂ to HfO₂, which should shift nothing, yet its vacuum step lies 0.26 ± 0.05 V from that of the stack with no layer, for an unknown cause. So the zero of these shifts is unsure by about that much, and those from the blank were mostly more negative than the measured ones.", "threshold_shift_of_all_cells_V": {"mean": -0.429, "standard_error": 0.064, "cells": 127, "mean_from_the_stack_with_no_layer": -0.161}, "r2SCAN": {"vacuum_step_hafnia_less_silica_eV": -0.989, "slab_gap_eV": 3.935, "highest_filled_state_shares": {"Si": 0.01, "O": 0.94, "Hf": 0.03, "Zr": 0.02, "Sr": 0.0}, "lowest_empty_state_shares": {"Si": 0.01, "O": 0.32, "Hf": 0.02, "Zr": 0.64, "Sr": 0.0}, "threshold_shift_V": -0.943, "largest_force_left_eV_per_angstrom": 0.091, "dopants": {"Sr": {"effective_coordination_number": 6.1, "oxygen_bond_angstrom": 2.635, "share_of_its_oxygens_on_Si": 0.64, "share_of_its_oxygens_on_Hf": 0.21}, "Zr": {"effective_coordination_number": 4.96, "oxygen_bond_angstrom": 2.073, "share_of_its_oxygens_on_Si": 0.42, "share_of_its_oxygens_on_Hf": 0.42}}, "Si_O_Si_bridges": 43, "oxygens_on_one_Si": 10, "O_O_bonds": 0}, "structure_from_the_learned_potentials": {"cell_angstrom": [10.5, 10.5, 29.0], "elements": "Si O O O O Si Si O O O Si O Si O O Si Si O Si Si O O O O O O O Si O O Si O O O O O O O Si O Si Si O O Si O Si O O O O Si O O O O Si O O O Si O O Si O O Si O O Si Si Si O Hf Hf O O O O O O O O Hf O Hf O O O O O Hf O Hf O Hf O O O O O Hf Hf O O Hf Hf O O O O O Hf Hf O O O O Hf Hf O O O O Hf Hf O O O O Hf Hf O O Hf Hf O Hf Hf O O O Hf O O Zr Zr O O O Zr Zr O O Zr O O Sr O O O O Zr O Sr O", "tags": "0000010110110111001010101011001011000011011001010110110111100001101001002212221211111122212121211221211122121112221111221221121112222221122122111111111111111111111111", "positions_angstrom": [[2.89, 8.423, 5.816], [7.888, 6.806, 6.164], [8.286, 2.009, 7.142], [9.665, 8.575, 5.668], [4.387, 8.602, 5.24], [9.008, 1.183, 13.971], [6.776, 9.222, 8.697], [4.239, 3.197, 9.975], [7.643, 6.448, 13.743], [8.072, 8.752, 7.833], [1.832, 0.988, 13.977], [10.179, 4.742, 10.482], [1.938, 3.24, 6.883], [6.544, 10.284, 9.942], [0.272, 4.103, 13.015], [9.254, 5.97, 9.993], [1.843, 8.073, 8.357], [3.144, 2.26, 6.403], [0.699, 8.49, 10.825], [1.388, 6.0, 6.358], [6.492, 2.267, 10.653], [4.971, 0.527, 5.65], [2.531, 0.184, 12.725], [1.742, 9.541, 5.458], [7.933, 6.012, 10.978], [8.966, 5.626, 8.352], [10.06, 7.397, 10.383], [7.073, 5.702, 12.348], [0.643, 9.047, 7.816], [0.4, 2.81, 6.578], [0.545, 1.049, 10.072], [2.182, 4.626, 6.12], [4.14, 9.245, 11.203], [7.028, 4.067, 12.466], [7.006, 9.18, 5.405], [5.868, 2.868, 6.095], [1.496, 6.551, 7.889], [10.315, 5.756, 6.06], [3.019, 9.16, 12.416], [6.178, 8.01, 9.709], [8.16, 8.385, 6.239], [7.006, 2.443, 12.194], [6.422, 8.925, 12.341], [10.125, 0.452, 6.188], [8.85, 5.644, 6.729], [2.158, 1.374, 9.903], [0.329, 9.528, 6.278], [2.011, 8.204, 9.902], [4.987, 1.571, 8.154], [0.041, 2.199, 11.089], [2.236, 0.048, 15.254], [9.874, 1.693, 7.16], [0.226, 10.04, 10.603], [8.339, 10.274, 14.429], [2.157, 7.042, 5.38], [3.747, 8.392, 13.669], [5.753, 9.093, 10.884], [2.076, 3.796, 11.093], [5.535, 6.247, 12.494], [5.635, 9.435, 7.57], [4.702, 1.822, 6.562], [6.578, 3.609, 8.456], [3.113, 8.473, 7.433], [0.452, 3.73, 11.492], [0.147, 0.973, 13.987], [1.97, 3.516, 8.468], [2.638, 2.939, 9.82], [10.328, 1.296, 8.644], [8.047, 4.34, 6.264], [5.621, 2.589, 9.317], [7.188, 3.207, 6.986], [5.518, 9.542, 5.957], [3.519, 2.135, 21.932], [0.018, 0.665, 23.325], [1.653, 7.483, 18.321], [7.015, 2.135, 21.937], [5.264, 4.622, 23.702], [5.27, 7.064, 23.753], [5.312, 0.81, 19.782], [5.271, 9.872, 23.698], [8.756, 0.808, 19.961], [4.926, 7.362, 15.968], [8.776, 8.757, 20.071], [3.509, 10.326, 19.614], [5.238, 8.78, 20.072], [0.014, 4.954, 19.639], [0.016, 4.663, 21.745], [0.013, 7.386, 21.94], [0.024, 9.914, 21.741], [1.661, 0.751, 19.84], [1.771, 9.869, 23.696], [5.358, 7.6, 18.397], [3.516, 4.664, 21.746], [3.586, 4.946, 19.614], [0.017, 2.138, 21.939], [6.994, 4.872, 19.597], [1.834, 8.753, 19.934], [3.517, 7.384, 21.942], [8.765, 4.622, 23.7], [1.811, 6.018, 19.816], [7.021, 7.382, 21.934], [1.538, 2.232, 18.289], [8.734, 7.492, 18.339], [0.024, 6.322, 18.087], [1.771, 1.811, 23.748], [3.52, 0.665, 23.323], [5.344, 2.255, 18.233], [8.763, 7.067, 23.76], [1.53, 2.841, 16.399], [10.339, 3.545, 18.272], [8.678, 3.502, 20.15], [3.523, 9.909, 21.741], [7.017, 5.916, 23.329], [8.765, 3.252, 22.227], [5.265, 3.531, 20.064], [8.664, 7.39, 16.243], [4.11, 4.009, 17.828], [3.874, 9.155, 17.904], [7.016, 0.667, 23.328], [8.766, 8.502, 22.225], [5.98, 4.887, 15.387], [1.764, 4.619, 23.701], [8.771, 9.875, 23.693], [6.977, 6.189, 17.851], [8.727, 2.245, 18.518], [1.766, 8.5, 22.224], [10.376, 1.01, 17.99], [7.03, 8.76, 18.162], [2.297, 2.509, 13.869], [5.265, 1.816, 23.755], [5.266, 3.255, 22.227], [5.27, 8.5, 22.226], [1.761, 7.061, 23.754], [7.018, 9.912, 21.744], [0.012, 5.915, 23.33], [7.024, 10.175, 19.62], [1.898, 3.517, 19.916], [1.768, 3.253, 22.225], [3.514, 5.914, 23.332], [8.709, 6.025, 19.793], [8.765, 1.815, 23.754], [7.018, 4.66, 21.746], [10.465, 10.147, 19.612], [2.853, 5.036, 14.919], [5.318, 6.111, 19.822], [1.053, 4.011, 14.942], [4.298, 5.335, 16.257], [3.433, 1.395, 18.232], [8.289, 2.153, 15.073], [7.119, 3.536, 18.081], [5.843, 7.906, 13.931], [6.471, 1.03, 15.062], [10.418, 8.82, 18.063], [5.886, 1.89, 13.252], [7.984, 5.615, 15.709], [7.118, 1.004, 17.991], [5.54, 9.694, 15.036], [4.161, 3.898, 13.006], [5.291, 1.947, 16.229], [1.53, 8.395, 12.238], [3.545, 6.462, 18.027], [1.956, 7.976, 16.319], [3.53, 9.084, 15.864], [8.414, 1.704, 12.508], [10.301, 9.205, 15.635], [9.712, 4.761, 15.514]]}, "structure_after_r2SCAN": {"cell_angstrom": [10.5, 10.5, 29.0], "elements": "Si O O O O Si Si O O O Si O Si O O Si Si O Si Si O O O O O O O Si O O Si O O O O O O O Si O Si Si O O Si O Si O O O O Si O O O O Si O O O Si O O Si O O Si O O Si Si Si O Hf Hf O O O O O O O O Hf O Hf O O O O O Hf O Hf O Hf O O O O O Hf Hf O O Hf Hf O O O O O Hf Hf O O O O Hf Hf O O O O Hf Hf O O O O Hf Hf O O Hf Hf O Hf Hf O O O Hf O O Zr Zr O O O Zr Zr O O Zr O O Sr O O O O Zr O Sr O", "tags": "0000010110110111001010101011001011000011011001010110110111100001101001002212221211111122212121211221211122121112221111221221121112222221122122111111111111111111111111", "positions_angstrom": [[2.89, 8.423, 5.816], [7.888, 6.806, 6.164], [8.286, 2.009, 7.142], [9.665, 8.575, 5.668], [4.387, 8.602, 5.24], [9.035, 1.049, 13.861], [6.776, 9.222, 8.697], [4.253, 3.187, 9.972], [7.624, 6.371, 13.584], [8.072, 8.752, 7.833], [1.814, 0.954, 13.784], [10.246, 4.756, 10.35], [1.938, 3.24, 6.883], [6.558, 10.27, 9.934], [0.136, 4.174, 12.871], [9.266, 5.964, 9.955], [1.843, 8.073, 8.357], [3.144, 2.26, 6.403], [0.666, 8.489, 10.81], [1.388, 6.0, 6.358], [6.499, 2.208, 10.621], [4.971, 0.527, 5.65], [2.57, 0.158, 12.552], [1.742, 9.541, 5.458], [7.929, 5.938, 10.886], [8.966, 5.626, 8.352], [10.016, 7.412, 10.384], [7.04, 5.619, 12.218], [0.643, 9.047, 7.816], [0.4, 2.81, 6.578], [0.566, 1.049, 10.053], [2.182, 4.626, 6.12], [4.136, 9.195, 11.072], [7.017, 3.996, 12.388], [7.006, 9.18, 5.405], [5.868, 2.868, 6.095], [1.496, 6.551, 7.889], [10.315, 5.756, 6.06], [3.026, 9.123, 12.287], [6.195, 7.983, 9.665], [8.16, 8.385, 6.239], [7.038, 2.358, 12.161], [6.422, 8.897, 12.279], [10.125, 0.452, 6.188], [8.85, 5.644, 6.729], [2.178, 1.367, 9.879], [0.329, 9.528, 6.278], [1.984, 8.189, 9.904], [4.987, 1.571, 8.154], [0.056, 2.212, 11.038], [2.268, 0.046, 15.059], [9.874, 1.693, 7.16], [0.229, 10.045, 10.586], [8.347, 10.129, 14.212], [2.157, 7.042, 5.38], [3.778, 8.353, 13.51], [5.756, 9.059, 10.836], [2.086, 3.809, 11.058], [5.524, 6.205, 12.337], [5.635, 9.435, 7.57], [4.702, 1.822, 6.562], [6.578, 3.609, 8.456], [3.113, 8.473, 7.433], [0.46, 3.748, 11.391], [0.158, 0.793, 13.785], [1.97, 3.516, 8.468], [2.653, 2.936, 9.81], [10.328, 1.296, 8.644], [8.047, 4.34, 6.264], [5.63, 2.58, 9.312], [7.188, 3.207, 6.986], [5.518, 9.542, 5.957], [3.503, 2.06, 21.507], [0.003, 0.59, 22.9], [1.633, 7.429, 17.948], [6.999, 2.06, 21.511], [5.248, 4.548, 23.276], [5.254, 6.989, 23.327], [5.32, 0.753, 19.341], [5.255, 9.797, 23.273], [8.675, 0.751, 19.418], [4.956, 7.292, 15.757], [8.766, 8.705, 19.654], [3.482, 10.267, 19.241], [5.245, 8.723, 19.676], [-0.006, 4.882, 19.232], [-0.0, 4.588, 21.32], [-0.003, 7.311, 21.514], [0.008, 9.839, 21.315], [1.625, 0.684, 19.467], [1.756, 9.794, 23.271], [5.347, 7.515, 18.024], [3.5, 4.589, 21.321], [3.547, 4.905, 19.245], [0.001, 2.063, 21.513], [6.988, 4.767, 19.19], [1.798, 8.7, 19.541], [3.501, 7.309, 21.517], [8.749, 4.548, 23.275], [1.77, 5.965, 19.444], [7.005, 7.307, 21.508], [1.519, 2.153, 17.931], [8.74, 7.426, 17.954], [0.021, 6.251, 17.686], [1.755, 1.736, 23.323], [3.504, 0.59, 22.898], [5.252, 2.219, 17.823], [8.747, 6.992, 23.334], [1.549, 2.729, 16.055], [10.332, 3.469, 17.87], [8.632, 3.398, 19.682], [3.507, 9.834, 21.316], [7.001, 5.841, 22.904], [8.749, 3.178, 21.802], [5.263, 3.461, 19.637], [8.59, 7.265, 15.892], [3.997, 3.941, 17.47], [3.826, 9.062, 17.598], [7.0, 0.592, 22.902], [8.751, 8.428, 21.799], [5.826, 4.822, 15.043], [1.749, 4.544, 23.275], [8.755, 9.8, 23.267], [6.959, 6.095, 17.487], [8.715, 2.183, 17.964], [1.75, 8.425, 21.799], [10.384, 0.943, 17.582], [7.014, 8.677, 17.76], [2.173, 2.489, 13.583], [5.249, 1.741, 23.33], [5.25, 3.18, 21.802], [5.254, 8.426, 21.8], [1.745, 6.986, 23.329], [7.002, 9.837, 21.318], [-0.004, 5.84, 22.905], [6.987, 10.098, 19.195], [1.872, 3.46, 19.536], [1.752, 3.178, 21.8], [3.498, 5.839, 22.907], [8.694, 5.951, 19.388], [8.749, 1.74, 23.329], [7.002, 4.585, 21.32], [10.43, 10.09, 19.178], [2.732, 5.02, 14.652], [5.312, 6.03, 19.432], [0.961, 3.98, 14.721], [4.171, 5.315, 15.948], [3.402, 1.306, 17.862], [8.432, 1.959, 15.088], [7.096, 3.486, 17.587], [5.896, 7.792, 13.815], [6.562, 0.864, 15.155], [10.403, 8.75, 17.626], [5.995, 1.76, 13.233], [7.856, 5.44, 15.527], [7.027, 0.903, 17.383], [5.57, 9.599, 14.945], [4.253, 3.69, 12.983], [5.127, 1.948, 15.838], [1.49, 8.384, 12.228], [3.506, 6.405, 17.704], [1.994, 7.868, 15.951], [3.534, 9.081, 15.582], [8.484, 1.696, 12.448], [10.314, 8.844, 15.094], [9.597, 4.623, 15.357]]}, "run_times": ["melt and quench of 2 cells with the learned potential PET-MAD, 64 runs (166 atoms): 2,000 to 5,212 s each on 4 vCPUs (AMD EPYC, Intel Xeon).", "r²SCAN relaxation, 128 runs (166 atoms): 101 to 847 s each on 16 vCPUs (AMD EPYC, Intel Xeon).", "HSE06 single point, 4 runs (166 atoms): 490 to 643 s each on 16 vCPUs (AMD EPYC)."]}